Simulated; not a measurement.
{"formula": "La7FeBr12", "space_group": "R-3", "property": "orbital make-up of the electronic states", "method": {"name": "r²SCAN+rVV10, with Löwdin's projections of the states", "program": "our DFT code", "known_error": "In our tests on 61 crystals, our DFT code and VASP agreed within 0.05 eV on a centre and 1 point on a share nine times in ten, but another choice of orbitals often changes a share by 10 to 60% of itself, and typically moves a centre by 0.1 eV, or by 0.3 for an early metal's d and 0.7 for a metal's p."}, "notes": ["Our DFT code projects the states on free atoms' orbitals, made orthogonal by Löwdin's method, and our own script averages over energy, so counts and shares are approximate.", "A shell's centre is the mean energy of the middle 80% of its filled states, over all its element's atoms, and its marks are the means around their 10% and 90% points. Its count includes its share of the bonds, so a formally empty shell has one too.", "Energies are from the valence-band top, and states are counted down to −12 eV, or −17 for La 5d and Br 4p. A shell may have gaps between its marks, so its centre is a mean and needn't be a level. Weight in a distant band can pull a mark far out, and the centre too.", "The shares of the highest filled and the lowest empty state are means over any states that are degenerate with them. Those within 0.3 eV can differ, since a flatter band nearby can outweigh that state.", "The rest of the states lies in shells that aren't named, such as most elements' outer s, or in no orbital, as between the atoms. Most metals' empty p shells aren't projected on, so their neighbours' counts and shares take in part of that weight.", "The d shell of La is wide enough to take in part of the neighbours' states, so its weight in the filled states can be too high.", "The f shell of La is empty in the free atom, so its count is mixed in from other states, and its weight in the filled states depends much on the projection.", "r²SCAN puts the empty f levels of La too low, so their share of the lowest empty states can be too high.", "These states are calculated without spin–orbit coupling, which would split Br 4p.", "The remaining notes are on the crystal's structure and ground state.", "Without a U, the gap in r²SCAN+rVV10 of a compound with moments on an open d shell can be several times too narrow.", "r²SCAN+rVV10 can choose the wrong magnetic order, or give one to a crystal that really has none."], "caution": "The crystal's structure or ground state is in some doubt; see the notes after the results.", "structure": {"cell": {"a": 15.275, "c": 10.163}, "sites": [["La", "3a", 0, 0, 0], ["La", "18f", 0.0427, 0.1626, 0.3378], ["Fe", "3b", 0, 0, 0.5], ["Br", "18f", 0.0257, 0.5881, 0.1627], ["Br", "18f", 0.0507, 0.1912, 0.8486]], "relaxed_in": "r²SCAN+rVV10", "starting_structure": "a calculated one from the Alexandria database"}, "values": {"filled_shells": {"La 5d": {"electrons_per_atom": 1.9, "centre_eV": -3.09, "lower_mark_eV": null, "upper_mark_eV": -0.4}, "La 4f": {"electrons_per_atom": 0.2, "centre_eV": -2.44, "lower_mark_eV": -4.9, "upper_mark_eV": -0.2}, "Fe 3d": {"electrons_per_atom": 6.9, "centre_eV": -1.55, "lower_mark_eV": -2.1, "upper_mark_eV": -0.8}, "Br 4p": {"electrons_per_atom": 5.3, "centre_eV": -4.76, "lower_mark_eV": -5.5, "upper_mark_eV": -4.0}}, "shares_within_0.3_eV_of_the_valence_band_top_percent": {"La 5d": 68, "La 4f": 10, "Br 4p": 9, "Fe 3d": 6, "the rest": 8}, "shares_within_0.3_eV_of_the_conduction_band_bottom_percent": {"La 5d": 74, "La 4f": 10, "Br 4p": 5, "Fe 3d": 2, "the rest": 9}, "shares_of_the_highest_filled_state_percent": {"La 5d": 63, "Fe 3d": 12, "La 4f": 11, "Br 4p": 8, "the rest": 6}, "shares_of_the_lowest_empty_state_percent": {"La 5d": 81, "La 4f": 4, "Br 4p": 4, "the rest": 12}}, "ground_state": {"method": "r²SCAN+rVV10", "program": "our DFT code", "energy_above_hull_meV_per_atom": 44, "magnetic_order": "antiferromagnetic", "kind_of_order_is_decided_in_this_method": false}, "notes_on_the_results": {"notes": ["Part of La 5d lies far down, among the s bands, which pull its lower mark down to −8.3 eV, so that isn't given as a value.", "The remaining notes are on the crystal's structure and ground state.", "The magnetic order is undecided, since the states that were compared may fill their orbitals differently."]}, "run_times": {"this_property": ["Our DFT code, r²SCAN+rVV10 single point with density of states, with its SCF unconverged (40 atoms, 48 k-points, 196-point k-mesh for the density of states, spin-polarised): 33 min on 16 vCPUs (AMD EPYC).", "Our DFT code, r²SCAN+rVV10 single point with density of states (40 atoms, 48 k-points, 196-point k-mesh for the density of states, spin-polarised): 55 min on 32 vCPUs (Intel Xeon).", "Together these used 38 vCPU-hours."]}}